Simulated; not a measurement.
{"formula": "CaSn2N2", "space_group": "R-3m", "property": "effective masses", "method": {"name": "r²SCAN+rVV10 without spin–orbit coupling or phonons, as the bare bands' conductivity masses, averaged over each edge's carriers at 300 K", "program": "The DFT code and BoltzTraP2 26.3.1", "known_error": "In our tests against HSE06 with spin–orbit coupling, r²SCAN's mean masses were 8% off for the electrons of 12 semiconductors and 13% off for the holes of nine, which were mostly too light."}, "notes": ["A carrier's mass is the harmonic mean over directions.", "The distance to the next band is the least at one k-point, among the states within 0.1 eV of the edge.", "Coordinates of k are in the reciprocal axes of the conventional cell.", "The remaining notes are on the crystal's structure and ground state.", "The gap in r²SCAN+rVV10 is typically 20 to 30% too narrow, by our tests."], "structure": {"cell": {"a": 3.344, "c": 28.279}, "sites": [["Ca", "3a", 0, 0, 0], ["Sn", "6c", 0, 0, 0.2356], ["N", "6c", 0, 0, 0.3873]], "relaxed_in": "r²SCAN+rVV10", "starting_structure": "a calculated one from the Alexandria database"}, "values": {"electron_mass_mₑ": 0.96, "electron_masses_by_direction_mₑ": {"in the ab plane": 0.68, "along c": 5.3}, "electron_density_of_states_mass_mₑ": 2.8, "effective_density_of_conduction_states_at_300_K_per_cm3": 1.2e+20, "conduction_bottom_at": "zone-boundary point k = (0.5, 0, 0.5)", "distance_to_the_next_conduction_band_eV": 0.42, "hole_mass_mₑ": 0.58, "hole_masses_by_direction_mₑ": {"in the ab plane": 2.4, "along c": 0.23}, "hole_density_of_states_mass_mₑ": 1.2, "effective_density_of_valence_states_at_300_K_per_cm3": 3.1e+19, "valence_top_at": "Γ", "distance_to_the_next_valence_band_eV": 1.04}, "ground_state": {"method": "r²SCAN+rVV10", "program": "dft", "energy_above_hull_meV_per_atom": 98, "magnetic_order": "none"}, "run_times": {"this_property": ["r²SCAN+rVV10 single point with band energies, 5 runs (5 atoms, 98 k-points): from 8 s (bands at 72 k-points) to 15 s (bands at 320 k-points) on 4 vCPUs (AMD EPYC), summing to 64 s.", "BoltzTraP2, band interpolation and Boltzmann transport (5 atoms, 3 bands, 580 irreducible k-points): 9 s on 4 vCPUs (AMD EPYC).", "Together these used 4.9 vCPU-minutes."]}}